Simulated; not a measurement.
{"formula": "TlBa2CuHgO5", "space_group": "I4mm", "property": "lattice thermal conductivity", "of": {"temperature_K": 300}, "method": {"name": "harmonic phonons by finite displacements in r²SCAN", "program": "Our DFT code for the forces and phonopy 4.13 for the interpolation, with our own scripts for the force constants and sums", "known_error": "In our tests of r²SCAN, 11 of 136 crystals with a measured structure had an imaginary mode, and in 7 crystals whose lowest mode was at 20i to 73i cm⁻¹, VASP's lay within 9 cm⁻¹ of it."}, "notes": ["Its magnetic state has less symmetry than its space group, as has any distortion that comes with it, which can split modes, and where it makes two kinds of one named point, the softer is listed.", "The electrons are smeared by 0.15 eV, which weakens any anomaly that comes from the Fermi surface.", "The k-points can move a metal's low modes far: in our tests a denser mesh raised one by half in one metal, and made a large imaginary one real in another.", "The spectrum is that of this magnetic state, and weak moments that the real metal lacks could hide an instability.", "Wavevectors q are in the reciprocal axes of the conventional cell.", "The vibrations are calculated without spin–orbit coupling, which can shift them with such heavy atoms.", "The remaining notes are on the crystal's structure and ground state.", "r²SCAN binds monovalent Cu in oxides too weakly against divalent Cu and the metal, by about 0.1 eV for each Cu atom in our test against measurement. So it makes Cu₂O unstable against CuO and Cu, though the real one is stable.", "Without a U, r²SCAN can turn an insulating oxide or halide with moments into a metal.", "r²SCAN can give a metal moments that are too large, or that the real one lacks, and can choose the wrong order."], "caution": "Some of these results are doubtful; see the notes after them.", "structure": {"cell": {"a": 3.933, "c": 22.804}, "sites": [["Tl", "2a", 0, 0, 0], ["Ba", "2a", 0, 0, 0.2192], ["Ba", "2a", 0, 0, 0.3855], ["Cu", "2a", 0, 0, 0.8101], ["Hg", "2a", 0, 0, 0.5937], ["O", "2a", 0, 0, 0.506], ["O", "2a", 0, 0, 0.6801], ["O", "2a", 0, 0, 0.9012], ["O", "4b", 0, 0.5, 0.3004]], "relaxed_in": "r²SCAN", "starting_structure": "a calculated one from the Materials Project"}, "values": {"conductivity_W_per_m_K": null}, "ground_state": {"method": "r²SCAN", "program": "our DFT code", "energy_above_hull_meV_per_atom": 62, "magnetic_order": "antiferromagnetic"}, "notes_on_the_results": {"notes": ["No conductivity was calculated, since the Boltzmann equation needs every phonon to be real.", "The imaginary modes weren't calculated again with more k-points, although too few can make one where the bands are steep.", "There are imaginary modes at 4 of the 5 wavevectors that were calculated. The lowest calculated mode is 83i cm⁻¹ at q = (1/2, 1/2, 0). It has 83% of its kinetic energy on O and 11% on Hg, and moves the atoms mostly perpendicular to c. O moves furthest. So in r²SCAN the crystal would distort at 0 K, but that functional can invent such a mode in a magnetic metal. In our test it gave a stable ferromagnet (hcp Co) a mode of about 250i cm⁻¹ in two codes, where PBEsol has a real one at 266 cm⁻¹.", "The remaining notes are on the crystal's structure and ground state.", "Against the structure on which the magnetic orders were first compared, the lowest one's relaxation strains the crystal by up to 2.3% and shifts atoms by up to 0.12 Å."]}, "run_times": {"this_property": ["Our DFT code, r²SCAN single point, 82 runs (spin-polarised): from 25 s (20 atoms, 160 k-points) to 2.5 min (40 atoms, 80 k-points) on 16 vCPUs, summing to 1.9 h.", "phonopy, phonon spectrum and thermal properties from given force constants (10 atoms): 1 s on 4 vCPUs (AMD EPYC).", "phonopy, phonon density of states from given force constants (10 atoms): 1 s on 4 vCPUs (AMD EPYC).", "Together these used 30 vCPU-hours."]}}